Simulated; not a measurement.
{"formula": "YIn3Br6", "space_group": "P2_1/c", "property": "band gap", "method": {"name": "HSE06, without phonons or spin–orbit coupling, but for the values that name the coupling", "program": "dft", "known_error": "In our tests on 31 oxides and halides of Zn, Cd, Ga, In, Ge, Sn or Sb, HSE06's gap was nearly always narrower than the measured one, by 0.55 eV on average."}, "notes": ["Coordinates of k are in the reciprocal axes of the conventional cell."], "values": {"band_gap_eV": 3.39, "gap_type": "indirect", "valence_top_at": "zone-boundary point k = (0, 0.5, 0.5)", "conduction_bottom_at": "zone-boundary point k = (0.5, 0, 0)", "least_direct_gap_eV": 3.51, "least_direct_gap_at": "zone-boundary point k = (0.5, 0, 0)", "band_gap_with_spin_orbit_eV": 3.35}, "structure": {"cell": {"a": 7.279, "b": 8.685, "c": 12.313, "beta": 119.36}, "sites": [["Y", "2a", 0, 0, 0], ["In", "2d", 0.5, 0, 0.5], ["In", "4e", 0.3087, 0.0927, 0.761], ["Br", "4e", 0.0798, 0.069, 0.2408], ["Br", "4e", 0.2232, 0.7243, 0.0791], ["Br", "4e", 0.3663, 0.1559, 0.0431]], "relaxed_in": "r²SCAN+rVV10", "starting_structure": "a calculated one from the Open Quantum Materials Database"}, "ground_state": {"method": "r²SCAN+rVV10", "program": "dft", "energy_above_hull_meV_per_atom": 32, "band_gap_eV": 2.9, "magnetic_order": "none"}, "notes_on_the_results": {"notes": ["The gap with spin–orbit coupling is HSE06's, less the 0.04 eV that the coupling takes from the gap in r²SCAN on this structure."]}, "run_times": {"this_property": ["HSE06 single point with band energies (20 atoms, 16 k-points, bands at 5 k-points): 36 s on 32 vCPUs (Intel Xeon).", "r²SCAN single point (20 atoms, 16 k-points): 17 s on 4 vCPUs (Intel Xeon).", "r²SCAN single point (20 atoms, 60 k-points): 6 s on 16 vCPUs (AMD EPYC).", "r²SCAN single point with band energies, 2 runs (20 atoms, 16 k-points): 10 s (bands at 46 k-points) and 10 s (bands at 30 k-points) on 16 vCPUs (AMD EPYC).", "r²SCAN single point with band energies (20 atoms, 16 k-points, bands at 10 k-points): 29 s on 4 vCPUs (Intel Xeon).", "r²SCAN+SOC single point with band energies (20 atoms, 16 k-points, with a search for the band edges over many further k-points): 26 s on 16 vCPUs (Intel Xeon).", "Together these used 36 vCPU-minutes.", "Of these, the runs added for a study of the band edges with spin–orbit coupling (methods run: r²SCAN, r²SCAN+SOC) used 17 vCPU-minutes.", "A calculation may also rest on runs that weren't added for it."]}}